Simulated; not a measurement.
{"formula": "Li2MnCl6", "space_group": "P2_1/c", "property": "refractive index and optical absorption", "method": {"name": "r²SCAN+U by independent particles, moved to HSE06's gap, without excitons, local fields, phonons or spin–orbit coupling", "program": "dft", "known_error": "We have no test on magnets, and in our tests on 54 other crystals with direct gaps over 1.2 eV, it missed the refractive index measured below the gap by 3% on average."}, "notes": ["In a magnet one shift for all transitions is crude, and those within an ion's own shell, which colour many such crystals, are missing.", "The onsets share the error of HSE06's gap. In our tests on 44 magnetic insulators of 3d metals, HSE06 missed the measured gap, mostly an edge of absorption, by 0.7 eV on average, and was usually too wide.", "Coordinates of k are in the reciprocal axes of the conventional cell.", "The remaining notes are on the crystal's structure and ground state.", "In our tests on five chlorides and bromides, the gap in r²SCAN with a U was up to 1.5 eV too narrow.", "r²SCAN+U can choose the wrong magnetic order, or give one to a crystal that really has none."], "values": {"refractive_index_at_long_wavelengths": 2.05, "electronic_permittivity": 4.22, "refractive_index_at_589_nm": 2.38, "refractive_index_at_589_nm_by_polarisation": {"along b": 2.34, "at 10° from c": 2.36, "nearly perpendicular to the bc plane": 2.43}, "birefringence_at_long_wavelengths": 0.042, "birefringence_at_589_nm": 0.087, "abbe_number": null, "onset_of_direct_absorption_at_1_per_μm_eV": 2.21, "onset_above_band_gap_eV": 0.07, "onset_of_direct_absorption_at_10_per_μm_eV": 2.46, "direct_absorption_at_589_nm_per_μm": 0, "efficiency_of_an_ideal_solar_cell_0.5_μm_thick_by_direct_absorption_percent": 17.8}, "structure": {"cell": {"a": 6.109, "b": 6.634, "c": 11.266, "beta": 121.28}, "sites": [["Li", "4e", 0.3452, 0.134, 0.839], ["Mn", "2a", 0, 0, 0], ["Cl", "4e", 0.0979, 0.2093, 0.4296], ["Cl", "4e", 0.2444, 0.6791, 0.4364], ["Cl", "4e", 0.3567, 0.0431, 0.2198]], "relaxed_in": "r²SCAN+U (U = 1.7 eV on Mn)", "starting_structure": "a calculated one from the Alexandria database"}, "ground_state": {"method": "r²SCAN+U", "program": "dft", "energy_above_hull_meV_per_atom": 37, "magnetic_order": "ferromagnetic"}, "notes_on_the_results": {"notes": ["Every transition is moved up by 0.93 eV, which makes the least direct gap 2.16 eV, as in HSE06. The band gap in HSE06 is 2.14 eV, and without phonons nothing is absorbed between the two.", "The transition across r²SCAN+U's least direct gap, at a point near k = (0.12, 0, −0.39), is weak: its Kane energy 2|p|²/m is 0.02 eV, as a mean over polarisations. The first transition at that point whose mean Kane energy is 1 eV or more lies 2.45 eV higher.", "The polarisations' onsets lie close together: their spread, from where one reaches 1 per μm to where all do, is 0.05 eV.", "Up to 9 eV, the mean ε₂, smoothed by 0.1 eV, has peaks of 3.7 at 2.9 eV, 5.6 at 5.0 eV and 1.7 at 6.9 eV.", "The mean index rises by 0.1524 from 656 to 486 nm, for an Abbe number of 9.1, which doesn't count, since the crystal absorbs at or near those wavelengths.", "Sunlight (AM1.5G) offers 11.7 mA/cm² above the band gap of 2.14 eV, of which a film 500 nm thick on a mirror, with no reflection at its front, absorbs 10.5. With only the radiative loss of a perfect absorber with that gap, a film's efficiency would be 17.8%.", "The remaining notes are on the crystal's structure and ground state.", "Another structure of this formula, one built by analogy with a form of Ag₂ReCl₆, in space group R-3, lies 36 meV per atom below the crystal."]}, "run_times": {"this_property": ["HSE06 single point with band energies (18 atoms, 24 k-points, bands at 8 k-points, spin-polarised): 51 s on 16 vCPUs (Intel Xeon).", "r²SCAN+U single point with independent-particle optics (18 atoms, 128 k-points, 150 bands, k·p interpolation between the k-points, spin-polarised): 85 s on 16 vCPUs (Intel Xeon).", "r²SCAN+U single point with independent-particle optics (18 atoms, 128 k-points, 1 k-point for the optics, 36 empty bands, spin-polarised): 65 s on 16 vCPUs (Intel Xeon).", "Together these used 54 vCPU-minutes."]}}